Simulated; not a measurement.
{"formula": "Rb", "space_group": "Im-3m", "property": "the elastic constants, and the bulk, shear and Young's moduli", "method": {"name": "small strains, starting from the crystal as relaxed in r²SCAN+rVV10", "program": "our DFT code", "run_in": "r²SCAN+rVV10", "as_run": ["Our DFT code strained the relaxed crystal, in r²SCAN+rVV10."], "in_general": "The cell is strained slightly along each independent direction, its atoms are relaxed, and the elastic constants are read from the stresses, in the ground state's own method and magnetic order. The moduli are Hill's means for a dense polycrystal at 0 K. They say how a perfect crystal gives at first, and nothing of when it yields or breaks. Our DFT code, VASP or ABINIT gives the forces and stresses, and our own scripts fit the constants to them. Outside our DFT code they also relax the atoms, and they correct VASP's stress for its cutoff."}, "notes": ["Our DFT code strained the relaxed crystal, in r²SCAN+rVV10."], "caution": "Some of these results are doubtful; see the notes after them.", "values": {"bulk_modulus_in_GPa": 3, "shear_modulus_in_GPa": 1, "Young's_modulus_in_GPa": 3}, "structure": {"cell": {"a": 5.683}, "sites": [["Rb", "2a", 0, 0, 0]], "relaxed_in": "r²SCAN+rVV10", "starting_structure": "a measured one from the Crystallography Open Database"}, "notes_on_the_results": {"notes": ["Elastic constants in GPa (atoms relaxed under strains of about 2%): C₁₁ = 3.3, C₁₂ = 2.5, C₄₄ = 1.9.", "A polycrystal, by Hill's mean: bulk modulus 2.8 GPa, shear modulus 1.0 GPa, Young's modulus 2.6 GPa, Poisson's ratio 0.34. The crystal is so anisotropic that the mean is only a rough guide, since Reuss's and Voigt's bounds put the shear modulus between 0.7 and 1.3 GPa."]}, "run_times": {"this_calculation": ["Our DFT code, r²SCAN+rVV10 relaxation in a fixed cell for the elastic constants, 2 runs (1 atom, 17×17×17 k-mesh, 1 step): 8 to 9 s each on 16 vCPUs (Intel Xeon)."]}}